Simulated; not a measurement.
{"formula": "Na2BeSiO4", "space_group": "P2_1/c", "property": "point defect", "of": {"defect": "Si on Be's site"}, "method": {"name": "r²SCAN supercell at one k-point, searched from several starting structures in PBEsol, relaxed in VASP, given its energies by single points in our DFT code, corrected for its size, and set against HSE06's band edges", "program": "VASP 6.6.1 for the supercells' structures, with our DFT code for their energies, our DFT code for the band edges and the permittivity, and pydefect 0.10.1 for the correction", "known_error": "This sort of defect wasn't checked systematically, but donors' levels deeper than 0.1 eV were 0.4 eV from measured ones on average, and anion vacancies' 0.6 eV; formation energies were 0.5 eV off for Schottky and Frenkel pairs, nearly all in halides, and a like calculation of neutral oxygen vacancies was 0.8 eV off. All those tests but the oxygen vacancies' had VASP's energies for the supercells, and not our DFT code's. The cells weren't relaxed again in our DFT code, which would usually change the energies only slightly. A capture's relaxation and emission peak are more sensitive to that."}, "notes": ["Charges from +2 to 0 were calculated, in a supercell of 128 atoms whose images lie 12.1 Å apart. There, at one mean-value k-point, away from Γ, VASP relaxed twelve defect structures with PBEsol, and then, with r²SCAN, the best at each charge that the defect held. A relaxation stops, often at its first step in the second functional, once it is predicted to gain under 4 meV more in the first or 8 meV in the second, and that gain is counted. One that runs out of steps may have up to 50 meV left. The size correction (after Kumagai and Oba) uses a static permittivity of 4.8 to 7.7 by axis.", "The remaining notes are on the crystal's structure and ground state.", "The gap in r²SCAN is typically 20 to 30% too narrow, by our tests."], "caution": "Some of these results are doubtful; see the notes after them.", "structure": {"cell": {"a": 7.023, "b": 4.938, "c": 9.896, "beta": 90.03}, "sites": [["Na", "4e", 0.0015, 0.2097, 0.1102], ["Na", "4e", 0.2642, 0.6837, 0.1397], ["Be", "4e", 0.499, 0.6582, 0.412], ["Si", "4e", 0.278, 0.156, 0.3419], ["O", "4e", 0.0605, 0.2354, 0.3756], ["O", "4e", 0.3143, 0.6635, 0.8787], ["O", "4e", 0.3174, 0.207, 0.1807], ["O", "4e", 0.4385, 0.168, 0.9254]], "relaxed_in": "r²SCAN", "starting_structure": "a calculated one from the Materials Project"}, "values": {"host_band_gap_eV": 6.53, "stable_charges": [2, 0], "further_charges_may_be_stable": true, "transition_levels": [{"charges": "+2/0", "above_valence_band_eV": 4.59, "below_conduction_band_eV": 1.94}], "formation_energy_with_fermi_level_at_valence_band_top_eV": {"+2": -5.93, "+1": -1.21, "0": 3.25}, "formation_energy_with_fermi_level_in_mid_gap_eV": 0.6, "growth_for_these_energies": {"favours_the_defect": "most", "chemical_potentials_from_elements_at_0_K_eV": {"Si": 0.0, "Be": -1.42}, "in_equilibrium_with": ["elemental Si", "solid Na₂SiO₃ from the Materials Project", "solid Na₂BeSi₂O₆ from the Materials Project"]}, "opposite_growth": {"chemical_potentials_from_elements_at_0_K_eV": {"Si": -8.26, "Be": -4.86}, "in_equilibrium_with": ["O₂ gas at 1000 K and 1 bar", "solid BeO from the Materials Project", "solid Na₄SiO₄ from the Materials Project"], "adds_to_formation_energy_eV": 4.82}, "capture_of_a_carrier": {"charge_before": 0, "captures": "hole", "zero_phonon_line_eV": 4.46, "relaxation_energy_eV": 2.51, "mean_phonon_energy_meV": 59, "huang_rhys_factor": null, "classical_barrier_to_nonradiative_capture_eV": 0.38, "emission_peak_if_radiative_eV": 1.94, "emission_width_at_300_K_eV": 1.0}}, "ground_state": {"method": "r²SCAN", "program": "our DFT code", "energy_above_hull_meV_per_atom": 0, "magnetic_order": "none"}, "notes_on_the_results": {"notes": ["Aligned by the mean electrostatic potential, HSE06's valence-band top lies 0.83 eV below r²SCAN's, and its conduction-band bottom 0.20 eV above r²SCAN's, whose gap is 5.49 eV with the supercell's settings. Unless it is said below, a deep level stays put while those edges move, so its depth changes by that edge's shift.", "The formation energies and levels are from single points in our DFT code with r²SCAN, at the same k-point, on the structures that VASP relaxed: the perfect cell's and the defect's at charges of +2, +1 and 0. The elements' energies are our DFT code's too, as the chemical potentials are. The structures, the spins, the orbitals that decide which states count and the relaxation that follows a capture are VASP's. So are r²SCAN's own gap and band edges above, and the energy by which the perfect crystal traps a carrier, which therefore compares only roughly with the energies here.", "The level (+2/0) takes more than one electron at once (negative U), and there the charge +1 lies 0.13 eV higher.", "At a charge of +2, it has 4 O at 1.60 to 1.64 Å, where Be had 4 O at 1.60 to 1.67 Å. At a charge of 0, it has 3 O at 1.66 to 1.76 Å, where Be had 4 O at 1.60 to 1.67 Å (of which 1 O is now 2.88 Å away), and lies 0.9 Å off the site.", "At a charge of 0 the defect can capture a hole from the valence-band top, which frees 4.46 eV. The atoms then move, by 8.3 amu^½ Å in mass-weighted distance, and give 2.51 eV to phonons, so the emission peaks at 1.94 eV. Of that relaxation, 0.40 eV is the correction for the cell's size, mostly for the ions' polarisation beyond it. The motion and its forces are only those within the cell. By the forces that set off that motion, the phonons' mean energy is 59 meV, and so the Huang–Rhys factor is 43. That makes the band 0.91 eV wide at half its height in the cold, and 1.00 eV at 300 K. The two states' parabolas cross 0.38 eV up, which is the classical barrier to capture without light. Any error in HSE06's gap passes into these energies. This capture is at the level (+1/0), 4.46 eV above the valence-band top and 2.07 eV below the conduction-band bottom. That isn't among the levels above, since the state at a charge of +1 misses being stable by 0.13 eV where it comes nearest. In that state, with one unpaired electron and 54% of the atoms' spin on one Si and one O, it has 4 O at 1.68 to 1.78 Å, where Be had 4 O at 1.60 to 1.67 Å, and lies 0.3 Å off the site. Stiff modes rule the phonons' mean energy, and far softer ones the atoms' motion, so that Huang–Rhys factor can't be trusted. The hole is taken from its band's edge, though by this method it first traps itself in this crystal, by 1.04 eV, which would lower the zero-phonon line by as much. In our tests in GaN, this method's emission peaks were 0.15 to 0.9 eV too low.", "No run was made at a negative charge, since the search stops where PBEsol shows no level of the defect's own for more electrons, so such a state isn't ruled out.", "O₂ is taken as no richer than at 1000 K and 1 bar, and all else is at 0 K. With the Fermi level less than 2.96 eV above the valence-band top its energy is below zero, so it would form until it had pushed the Fermi level back.", "Only the nearest neighbours are listed, so longer bonds may be left out. HSE06 often makes so wide a gap too narrow, by a few tenths of an eV or, in the widest, by over 2 eV, so levels may lie further from one edge or both than is given, and one just inside the true gap may be missed. The edges' error also passes into the formation energies of charged states, and of those with a shallow or localised carrier."]}, "run_times": {"this_property": ["Our DFT code, r²SCAN single point (32 atoms, 32 k-points): 15 s on 4 vCPUs (Intel Xeon 6975P-C).", "Our DFT code, HSE06 single point with band energies (32 atoms, 18 k-points, bands at 1 k-point): 2.2 min on 16 vCPUs (Intel Xeon).", "Our DFT code, r²SCAN single point with band energies (32 atoms, 72 k-points, bands at 4 k-points): 41 s on 4 vCPUs (Intel Xeon Platinum 8488C).", "Our DFT code, r²SCAN DFPT Γ-point phonons, permittivity and Born charges with their ground state (32 atoms, 32 k-points, further k-points of its own for the field's response): 40 s on 16 vCPUs (AMD EPYC).", "pydefect, finite-size charge corrections, 11 runs: 2 s each on 4 vCPUs (AMD EPYC), summing to 22 s.", "Our DFT code, r²SCAN single point, 4 runs (128 atoms, 1 k-point): from 34 s to 72 s (spin-polarised, charged cell) on 4 vCPUs (Intel Xeon), summing to 3.0 min.", "Its runs, timed or not, include those on the perfect crystal, and any on an element, but not those behind its hull of competing phases."]}}